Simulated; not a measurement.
{"formula": "Bi2Te2Se", "space_group": "R-3m", "property": "pair of antisites", "of": {"defect": "Bi and Te on each other's sites", "charge": 0}, "method": {"name": "r²SCAN+rVV10 supercell, relaxed in a fixed cell", "program": "dft", "known_error": "It wasn't checked against measurement; in seven tests a larger cell changed it by up to 0.34 eV, and may change it by more where the two atoms aren't neighbours or leave their sites."}, "notes": ["Two nearby atoms of unlike elements, from among Bi and Te, were exchanged in a supercell of 60 atoms that repeats every 12.9 Å, and all atoms were relaxed in the fixed cell.", "Only the neutral defect was calculated, though in a crystal with a gap a charged one may cost less.", "The values leave out spin–orbit coupling.", "The remaining notes are on the crystal's structure and ground state.", "The ground state's two gaps alone don't show whether spin–orbit coupling has inverted the bands.", "Without spin–orbit coupling, the gap in r²SCAN+rVV10 of a compound of Pb, Bi or Po can be far wider than the real one, as it is in PbTe and Bi₂Te₃.", "With spin–orbit coupling a gap in r²SCAN+rVV10 is usually too narrow, unless the bands are inverted, so it needn't be nearer the real one than the gap without."], "values": {"energy_to_exchange_two_nearby_atoms_eV": 1.46}, "structure": {"cell": {"a": 4.303, "c": 30.935}, "sites": [["Bi", "6c", 0, 0, 0.3931], ["Te", "6c", 0, 0, 0.2168], ["Se", "3a", 0, 0, 0]], "relaxed_in": "r²SCAN+rVV10", "starting_structure": "a calculated one from the Materials Project"}, "ground_state": {"method": "r²SCAN+rVV10", "program": "dft", "energy_above_hull_meV_per_atom": 0, "magnetic_order": "none"}, "notes_on_the_results": {"notes": ["The pair is Bi–Te (3.04 Å), whose exchange takes 1.46 eV.", "The mean distance to the atoms that were nearest to each site goes from 3.07 to 3.10 Å with Te on Bi's site (2 Te, 1 Bi and 3 Se, which end at 2.88 to 3.44 Å) and from 3.04 to 3.07 Å with Bi on Te's site (1 Te and 2 Bi).", "The crystal's gap in r²SCAN+rVV10 is 0.54 eV, and the swap leaves no level deep in it, and no free electrons or holes.", "A learned potential (PET-OMat) gave DFT its first guess, and found no other low minimum by pushing the atoms around this pair, leaving aside any in which it goes back."]}, "run_times": {"this_property": ["The learned potential PET-OMat, relaxations of a supercell with an antisite pair (60 atoms, 1 defect position): 28 s on 16 vCPUs (AMD EPYC).", "r²SCAN+rVV10 relaxation in a fixed cell, 2 runs (60 atoms, 8 k-points): 63 s (5 steps) and 90 s (6 steps) on 16 vCPUs (AMD EPYC).", "r²SCAN+rVV10 single point, 3 runs (60 atoms): from 86 s (8 k-points, spin-polarised) to 2.1 min (3×3×3 k-mesh) on 16 vCPUs (AMD EPYC), summing to 5.0 min.", "r²SCAN+rVV10 single point, 2 runs (5 atoms): 7 s (96 k-points) and 16 s (324 k-points) on 4 vCPUs (AMD EPYC).", "Together these used 2.2 vCPU-hours.", "Its runs, timed or not, include those on the perfect crystal."]}}